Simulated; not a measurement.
{"formula": "Cs2Cu2MnCl6", "space_group": "C2/m", "property": "band gap", "method": {"name": "HSE06, without phonons or spin–orbit coupling", "program": "dft", "known_error": "In our tests on 44 magnetic insulators of 3d metals, HSE06 missed the measured gap, mostly an edge of absorption, by 0.7 eV on average, and was usually too wide."}, "notes": ["Whether the gap is direct is judged in the zone of the magnetic cell, which is twice as large as the crystal's primitive cell and folds its bands.", "Excitations within a partly filled d shell can absorb light far below this gap.", "The remaining notes are on the crystal's structure and ground state.", "r²SCAN binds monovalent Cu in halides too weakly against divalent Cu and the metal, by 0.3 to 0.5 eV for each Cu atom in our tests against measurement. So it makes the real CuCl, CuBr and CuI unstable, and halides with less Cu too stable.", "r²SCAN+U+rVV10 can choose the wrong magnetic order, or give one to a crystal that really has none."], "structure": {"cell": {"a": 12.643, "b": 7.307, "c": 7.529, "beta": 124.71}, "sites": [["Cs", "4i", 0.2417, 0, 0.7245], ["Cu", "4i", 0.4295, 0, 0.2898], ["Mn", "2a", 0, 0, 0], ["Cl", "4i", 0.2427, 0, 0.255], ["Cl", "8j", 0.002, 0.2377, 0.2469]], "relaxed_in": "r²SCAN+U+rVV10 (U = 1.7 eV on Mn)", "starting_structure": "a calculated one from the Alexandria database"}, "values": {"band_gap_eV": 3.3, "gap_type": "direct", "least_direct_gap_eV": 3.3, "sizes_of_the_largest_moments_within_atomic_spheres_μB": {"Mn": 4.49}}, "ground_state": {"method": "r²SCAN+U+rVV10", "program": "dft", "energy_above_hull_meV_per_atom": 35, "band_gap_eV": 1.99, "magnetic_order": "antiferromagnetic"}, "run_times": {"this_property": ["HSE06 single point with band energies (22 atoms, 18 k-points, bands at 6 k-points, spin-polarised): 73 s on 32 vCPUs (Intel Xeon)."]}}